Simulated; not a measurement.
{"formula": "Fr2RbFeF6", "space_group": "Fm-3m", "property": "refractive index and optical absorption", "method": {"name": "r²SCAN+U by independent particles, moved to HSE06's gap, without excitons, local fields, phonons or spin–orbit coupling", "program": "dft", "known_error": "We have no test on magnets, and in our tests on 54 other crystals with direct gaps over 1.2 eV, it missed the refractive index measured below the gap by 3% on average."}, "notes": ["In a magnet one shift for all transitions is crude, and those within an ion's own shell, which colour many such crystals, are missing.", "The onsets share the error of HSE06's gap. In our tests on 44 magnetic insulators of 3d metals, HSE06 missed the measured gap, mostly an edge of absorption, by 0.7 eV on average, and was usually too wide.", "The remaining notes are on the crystal's structure and ground state.", "Nearly all the compounds of Fr from which the hull is built are copies of like elements' compounds, so a missing competing phase is likelier than usual.", "In our tests on five chlorides and bromides, the gap in r²SCAN with a U was up to 1.5 eV too narrow. We have tested no fluoride, whose gap may be several eV too narrow.", "r²SCAN+U can choose the wrong magnetic order, or give one to a crystal that really has none."], "caution": "The crystal's structure or ground state is in some doubt; see the notes after the results.", "structure": {"cell": {"a": 9.31}, "sites": [["Fr", "8c", 0.25, 0.25, 0.25], ["Rb", "4a", 0, 0, 0], ["Fe", "4b", 0.5, 0.5, 0.5], ["F", "24e", 0.2905, 0, 0]], "relaxed_in": "r²SCAN+U (U = 2.5 eV on Fe)", "starting_structure": "a guess, made by putting other elements into another crystal's structure, with its cell estimated from like compounds, by learned potentials and a fit to DFT's volumes"}, "values": {"refractive_index_at_long_wavelengths": 1.55, "electronic_permittivity": 2.39, "refractive_index_at_589_nm": 1.56, "abbe_number": 68, "onset_of_direct_absorption_at_1_per_μm_eV": 6.39, "onset_above_band_gap_eV": 1.12, "onset_of_direct_absorption_at_10_per_μm_eV": 6.57, "direct_absorption_at_589_nm_per_μm": 0, "efficiency_of_an_ideal_solar_cell_0.5_μm_thick_by_direct_absorption_percent": 0.0}, "ground_state": {"method": "r²SCAN+U", "program": "dft", "energy_above_hull_meV_per_atom": 0, "magnetic_order": "ferromagnetic", "kind_of_order_is_decided_in_this_method": false}, "notes_on_the_results": {"notes": ["Every transition is moved up by 1.45 eV, which makes the least direct gap 6.38 eV, as in HSE06. The band gap in HSE06 is 5.27 eV, and without a phonon or the flip of a spin nothing is absorbed between the two.", "The transition across r²SCAN+U's least direct gap, at X, is forbidden or nearly so: its Kane energy 2|p|²/m is under 0.01 eV. The first transition at that point whose mean Kane energy is 1 eV or more lies 1.39 eV higher.", "Up to 13 eV, the mean ε₂, smoothed by 0.1 eV, has peaks of 1.7 at 6.9 eV, 0.97 at 7.7 eV, 2.0 at 8.9 eV and 2.1 at 11.9 eV.", "The remaining notes are on the crystal's structure and ground state.", "The magnetic order is undecided, since the lowest states are too close to rank with confidence.", "The gap depends on the order: in r²SCAN+U and on the same k-points, another state, with opposed spins and no net moment, has a gap that is 0.13 eV wider."]}, "run_times": {"this_property": ["HSE06 single point with band energies (10 atoms, 3×3×3 k-mesh, bands at 4 k-points, spin-polarised): 14 s on 16 vCPUs (AMD EPYC).", "r²SCAN+U single point with independent-particle optics, 2 runs (10 atoms, 6×6×6 k-mesh, spin-polarised): 21 s (1 k-point for the optics, 29 empty bands) and 4.4 min (45 empty bands, k·p interpolation between the k-points) on 4 vCPUs.", "Together these used 23 vCPU-minutes."]}}